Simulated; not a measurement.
{"formula": "Cr2IrN", "space_group": "R3m", "property": "electric field gradients and quadrupole couplings", "method": {"name": "r²SCAN", "program": "dft", "known_error": "These runs use the DFT code's usual PAW data, as the ground state did."}, "notes": ["The gradients are for atoms at rest. Vzz is the tensor's principal value of largest size. A coupling is the size of eQVzz/h, for the isotope's tabulated quadrupole moment Q (Stone, IAEA, INDC(NDS)-0833, 2021). A site's number counts its element's sites in the structure's order.", "Spin–orbit coupling is left out, which can move the gradients at and beside Ir. In our tests it moved some heavy elements' by next to nothing, and Bi's in Bi₂Se₃ by over half.", "The gradients are those of the magnetic state, whose order, uneven filling of the orbitals or slight distortion can give a site a gradient or an asymmetry that the structure's symmetry forbids. Where it makes a site's atoms differ, the largest is given. An NQR line leaves out the hyperfine field of that order, which would split it.", "The remaining notes are on the crystal's structure and ground state.", "r²SCAN can give a metal moments that are too large, or that the real one lacks, and can choose the wrong order."], "caution": "Some of these results are doubtful; see the notes after them.", "structure": {"cell": {"a": 2.767, "c": 20.135}, "sites": [["Cr", "3a", 0, 0, 0], ["Cr", "3a", 0, 0, 0.2121], ["Ir", "3a", 0, 0, 0.4405], ["N", "3a", 0, 0, 0.6048]], "relaxed_in": "r²SCAN", "starting_structure": "a calculated one from the Alexandria database"}, "values": {"sites": {"Cr1": {"Vzz_1e21_V_per_m2": -1.7, "asymmetry": 0.12, "isotope": "53Cr", "quadrupole_coupling_size_MHz": 6.15, "highest_NQR_line_MHz": 3.08}, "Cr2": {"Vzz_1e21_V_per_m2": -1.96, "asymmetry": 0.53, "isotope": "53Cr", "quadrupole_coupling_size_MHz": 7.11, "highest_NQR_line_MHz": 3.72}, "Ir": {"Vzz_1e21_V_per_m2": -6.18, "asymmetry": 0.33, "Vzz_axis": "at 33° to its shortest bond (to Cr)", "isotope": "191Ir", "quadrupole_coupling_size_MHz": 122, "highest_NQR_line_MHz": 62.1}, "N": {"Vzz_1e21_V_per_m2": -0.28, "asymmetry": 0.98, "isotope": "14N", "quadrupole_coupling_size_MHz": 0.14, "highest_NQR_line_MHz": 0.14}}}, "ground_state": {"method": "r²SCAN", "program": "dft", "energy_above_hull_meV_per_atom": 110, "magnetic_order": "antiferromagnetic"}, "notes_on_the_results": {"notes": ["At Ir, a coarser mesh of k-points changes the gradient by 11%.", "By Löwdin's projections in the DFT code, Ir's d orbitals hold 7.91 electrons, and dxy + dx²−y² − (dxz + dyz)/2 − dz² is −0.12, with z along the axis of Vzz. These counts move charge from anions to cations, so they compare only between sites with like neighbours, and to about 0.03 electron. A positive imbalance makes Vzz more positive, but uneven p orbitals, which aren't counted, often outweigh it.", "The gradient at Ir is less sure than the known error says.", "At Cr1, Cr2 and N, a coarser mesh of k-points may change the gradient by up to a quarter, or by 0.04 × 10²¹ V/m² where it is small.", "Where the asymmetry is near 1, Vzz's sign and axis say little.", "The remaining notes are on the crystal's structure and ground state.", "In its magnetic order, a distortion strains the crystal by up to 0.6% and shifts atoms by up to 0.08 Å, which is averaged out in the structure that is given."]}, "run_times": {"this_property": ["r²SCAN single point with electric field gradients (16 atoms, 1,056 k-points, spin-polarised): 2.1 min on 16 vCPUs (Intel Xeon).", "r²SCAN single point with electric field gradients on a coarser k-mesh as a check (16 atoms, 540 k-points, spin-polarised): 64 s on 16 vCPUs (Intel Xeon).", "r²SCAN single point (16 atoms, 1,568 k-points, spin-polarised): 5.1 min on 16 vCPUs (AMD EPYC).", "Together these used 2.2 vCPU-hours."]}}